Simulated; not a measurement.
{"formula": "BaPtBi2", "space_group": "Cmmm", "property": "relaxed structure and formation energy", "method": {"name": "r²SCAN+rVV10", "program": "dft"}, "notes": ["A learned potential took the relaxation's first steps, and DFT finished it. No distortion of lower symmetry was looked for, except any that an order of spins or orbitals brings, so the crystal may be unstable against one.", "The values with spin–orbit coupling rest on a further run, with no atom moved. All the others leave it out. In our tests on four compounds of Pb, formation energies lay 0.12 eV per atom below measured enthalpies on average without the coupling, and 0.03 below with it.", "The hull is built from a list of measured and predicted phases of these elements, in the same method. Most of those were relaxed by a learned potential and then loosely by DFT, which in a few left the potential's cell as it was.", "In our tests the cohesive energies of 22 transition metals missed by 0.4 eV per atom on average, and a compound carries its elements' errors in proportion.", "Without spin–orbit coupling, which lowers free atoms of Tl, Pb, Bi and Po, the cohesive energy is too high.", "The states at the Fermi level are averaged over about 0.1 eV.", "The formation energy is relative to bcc Ba, fcc Pt and rhombohedral Bi."], "values": {"formation_energy_eV_per_atom": -0.746, "energy_above_hull_meV_per_atom": 12, "cohesive_energy_eV_per_atom": 4.11, "band_gap_eV": 0.0, "states_at_fermi_level_per_eV_per_atom": 0.14, "unenhanced_sommerfeld_coefficient_mJ_per_K2_per_mol_of_atoms": 0.34, "density_g_per_cm3": 10.16, "volume_Å3_per_atom": 30.67, "magnetic_order": "none", "formation_energy_with_spin_orbit_eV_per_atom": -0.689, "band_gap_with_spin_orbit_eV": 0.0, "states_at_fermi_level_with_spin_orbit_per_eV_per_atom": 0.15, "dimensions_of_bonding": 3, "is_polar": false, "nearest_neighbours_Å": {"Pt–Bi": 2.77, "Ba–Pt": 3.14}, "neighbours": {"Ba": "2 Pt at 3.14 Å (180° apart) and 4 Bi at 3.52 Å [8 more Bi at 4.19 Å]", "Pt": "4 Bi at 2.77 Å and 2 Ba at 3.14 Å", "Bi": "2 Pt at 2.77 Å (105° apart), 3 Bi (2 at 3.31 and 1 at 3.38 Å) and 2 Ba at 3.52 Å [4 more Ba at 4.19 Å]"}, "lowest_mixture_of_other_formulas": [{"formula": "BaPt2Bi2", "space_group": "P2_1/m", "share_of_atoms": 0.536, "formation_energy_eV_per_atom": -0.691, "structure_is_by_analogy": true}, {"formula": "Ba2Bi3", "space_group": "Immm", "share_of_atoms": 0.357, "formation_energy_eV_per_atom": -0.952, "structure_is_from": "the Materials Project"}, {"formula": "PtBi2", "space_group": "Pbca", "share_of_atoms": 0.107, "formation_energy_eV_per_atom": -0.274, "structure_is_from": "the Materials Project"}], "energy_above_that_mixture_meV_per_atom": -6}, "structure": {"cell": {"a": 6.278, "b": 8.891, "c": 4.395}, "sites": [["Ba", "2a", 0, 0, 0], ["Pt", "2b", 0.5, 0, 0], ["Bi", "4j", 0, 0.3099, 0.5]], "relaxed_in": "r²SCAN+rVV10", "before_relaxation": {"source": "a calculated one from the Alexandria database", "space_group": "Cmmm", "cell": {"a": 6.364, "b": 9.057, "c": 4.473}, "sites": [["Ba", "2a", 0, 0, 0], ["Pt", "2b", 0.5, 0, 0], ["Bi", "4j", 0, 0.3124, 0.5]]}}, "notes_on_the_results": {"notes": ["The crystal lies 12 meV per atom above another structure of this formula, one built by analogy with a form of BaPtAs₂, in space group Cmcm. That structure has a formation energy of −0.758 eV per atom and 30.4 Å³ per atom, and is listed with 8 atoms in its primitive cell. On its own mesh of k-points, that structure's gap is zero in r²SCAN+rVV10.", "No moments survive from a start with parallel spins.", "Its electrons could fill whole bands, but these overlap the next by at least 0.96 eV."], "on_the_method": {"known_error": "On compounds with a large volume per atom in our tests, it missed measured formation enthalpies by 0.06 eV per atom and volumes by 1.7% on average. Its competing phases and elements may have used any of our builds. Put on one zero, their energies agreed within 0.13 meV per atom in nine of ten, but about one magnetic run in fifty ended in another state."}}, "run_times": {"relaxation_and_ground_state": ["The learned potential PET-MAD, first guess at the structure, which DFT may not use (4 atoms): 14 s on 4 vCPUs (Intel Xeon).", "r²SCAN+rVV10 single point, 3 runs (4 atoms): from 13 s (72 k-points, spin-polarised) to 19 s (256 k-points, spin-polarised, light settings) on 4 vCPUs (Intel Xeon), summing to 45 s.", "r²SCAN+rVV10 relaxation (4 atoms, 288 k-points, 7 steps): 34 s on 4 vCPUs (Intel Xeon).", "r²SCAN+rVV10 relaxation (4 atoms, 1,872 k-points, 5 steps): 17 s on 16 vCPUs (AMD EPYC).", "r²SCAN+rVV10 single point with band energies (4 atoms, 441 k-points, bands at 283 k-points): 8 s on 16 vCPUs (AMD EPYC).", "r²SCAN+rVV10 single point with density of states (4 atoms, 1,573 k-points): 16 s on 16 vCPUs (Intel Xeon).", "r²SCAN+rVV10+SOC single point with density of states (4 atoms, 1,573 k-points): 19 s on 16 vCPUs (AMD EPYC).", "Together these used 22 vCPU-minutes."]}}